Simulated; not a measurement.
{"material": "amorphous SiO₂/largely crystalline HfO₂ with an oxide layer of 75% Ga and 25% Sm", "family": "dipole layers between amorphous silica and largely crystalline hafnia", "design": {"dopant": "Ga", "codopant": "Sm", "share": 25}, "added_cations_1e14_per_cm2": {"Ga": 5.44, "Sm": 1.81}, "method": "Learned potentials made this structure. NEP89 quenched the two films, and PET-MAD relaxed them, and then, with every mass set to 25 u, melted the middle of the stack at 5000 K, held it at 3200 K for 4.5 ps, cooled it to 1400 K in 9 ps and then to 100 K, and relaxed it. r²SCAN in our DFT code at 500 eV (PAW, Γ point, dipole correction) then relaxed it for up to 12 steps, towards 0.12 eV/Å. Atoms tagged 0 stayed where the potentials put them, and those tagged 2 moved as one body. The undoped stacks' and crystalline oxides' values were calculated beforehand in our DFT code, with the same PAW files. A threshold shift is the vacuum step of a blank, which is the same stack with a layer of HfO₂, less this stack's. The learned potential is poor for open 4f shells, so it melted Y in place of Sm, and only the DFT relaxation tells the two apart. There Sm is trivalent, with its 4f electrons held in the core, so their levels are left out of the gap.", "check_against_measurements": "This method missed its check: for six elements, differences between mean shifts were 0.32 V off, where 0.25 was allowed and predicting no change gives 0.44. That supports a large change's direction, and not its size. The other quantities are unchecked. No measured shift was compared for Ga. No measured shift was compared for Sm.", "limits": "There is no silicon channel, gate metal or fixed charge, and the layer was put at the interface by hand. The potentials have no explicit long-range electrostatics. PET-MAD's energies favour large dipoles more than r²SCAN's do, so it probably exaggerates differences between layers. The slab's free faces can set its gap. The melt's height is fixed by an assumed volume for each oxide, which the added thickness mostly repeats.", "note": "This is one small glass. Its step scatters from glass to glass by 0.6 to 1.2 V, depending on the layer, so only the mean of many is a prediction. A state's shares are as our DFT code divides it among the atoms, and another division would give other shares.", "caution": "Some of these results are doubtful; see the notes after them.", "zero_of_the_shifts": "The blank only adds HfO₂ to HfO₂, which should shift nothing, yet its vacuum step lies 0.26 ± 0.05 V from that of the stack with no layer, for an unknown cause. So the zero of these shifts is unsure by about that much, and those from the blank were mostly more negative than the measured ones. This layer's mean shift is negative from the blank and positive from the stack with no layer, so the calculation doesn't show which way it moves a threshold.", "threshold_shift_of_all_cells_V": {"mean": -0.118, "standard_error": 0.086, "cells": 127, "mean_from_the_stack_with_no_layer": 0.145}, "r2SCAN": {"vacuum_step_hafnia_less_silica_eV": -2.645, "slab_gap_eV": 3.132, "highest_filled_state_shares": {"O": 0.95, "Si": 0.04, "Hf": 0.0, "Ga": 0.0, "Sm": 0.0}, "lowest_empty_state_shares": {"O": 0.47, "Si": 0.01, "Hf": 0.43, "Ga": 0.08, "Sm": 0.01}, "threshold_shift_V": 0.985, "largest_force_left_eV_per_angstrom": 0.045, "dopants": {"Ga": {"effective_coordination_number": 4.2, "oxygen_bond_angstrom": 1.869, "share_of_its_oxygens_on_Si": 0.5, "share_of_its_oxygens_on_Hf": 0.4}, "Sm": {"effective_coordination_number": 6.14, "oxygen_bond_angstrom": 2.382, "share_of_its_oxygens_on_Si": 0.64, "share_of_its_oxygens_on_Hf": 0.36}}, "Si_O_Si_bridges": 42, "oxygens_on_one_Si": 13, "O_O_bonds": 0}, "structure_from_the_learned_potentials": {"cell_angstrom": [10.5, 10.5, 29.0], "elements": "O O O O O O Si O O O O Si O Si O O O O O O Si Si O O O Si O O Si Si O O Si O O O Si Si O O O Si O Si O Si O O O O O Si Si Si O O Si Si O Si O Si O Si O O O Si O O O Si O Hf Hf O O Hf O Hf Hf O O Hf O O Hf O O O O O Hf Hf Hf O O O O O O Hf O Hf O O O Hf O Hf O Hf Hf Hf O O Hf O O O O O O Hf O O O O O O O O Hf O O O Hf Hf O O Hf Hf O O O O Ga O O Ga Ga O O O O O O Sm O Sm Ga Ga Ga O", "tags": "01110010100100101010101110010100001011001011010001100111001001001101110112221122112222222111111122212222122211122111112121111222112112212122211111111111111111111111", "positions_angstrom": [[5.513, 0.102, 5.667], [9.599, 0.51, 9.817], [10.306, 6.599, 15.16], [6.124, 7.06, 10.443], [1.048, 9.253, 6.43], [4.401, 6.578, 8.555], [4.393, 3.222, 9.794], [0.268, 1.223, 5.626], [4.806, 1.854, 10.557], [9.171, 1.807, 7.612], [7.974, 6.078, 5.498], [5.605, 3.992, 12.264], [6.774, 4.021, 6.476], [9.333, 6.546, 8.239], [7.859, 0.711, 11.901], [2.059, 8.61, 8.744], [9.326, 8.942, 11.517], [5.366, 3.629, 8.557], [9.421, 6.789, 9.834], [2.837, 3.448, 9.117], [5.025, 7.73, 9.48], [8.251, 4.642, 6.276], [4.615, 4.335, 10.994], [6.88, 7.895, 12.828], [6.667, 5.24, 12.314], [6.03, 10.327, 8.681], [4.247, 4.987, 6.513], [6.372, 0.07, 10.205], [10.263, 1.562, 8.764], [2.332, 8.79, 10.334], [8.074, 7.434, 7.685], [4.642, 2.486, 6.258], [9.298, 1.867, 5.992], [9.106, 3.44, 5.554], [10.455, 0.697, 12.272], [2.879, 0.58, 6.166], [6.184, 1.152, 11.491], [10.108, 7.55, 11.075], [4.71, 0.629, 8.14], [7.489, 8.835, 5.571], [5.785, 4.028, 16.639], [4.408, 0.924, 6.55], [9.983, 6.61, 12.422], [1.566, 0.846, 12.176], [7.22, 0.104, 7.627], [7.642, 7.076, 16.495], [5.75, 8.758, 8.444], [9.016, 5.047, 7.665], [2.831, 7.26, 6.61], [1.964, 2.262, 11.474], [2.15, 10.16, 11.207], [1.318, 0.357, 6.546], [1.547, 7.996, 7.337], [1.622, 3.374, 10.286], [6.135, 7.216, 17.074], [1.322, 4.778, 11.018], [7.268, 7.373, 6.251], [4.265, 6.544, 6.933], [5.426, 0.4, 12.789], [5.257, 3.793, 6.945], [1.049, 0.831, 8.083], [5.757, 0.038, 14.329], [5.643, 7.14, 6.291], [7.098, 10.354, 6.015], [6.496, 2.678, 12.14], [3.89, 8.375, 10.462], [0.276, 7.023, 7.619], [9.224, 0.141, 11.35], [5.005, 9.193, 14.857], [0.268, 2.892, 9.519], [8.124, 0.929, 5.354], [6.125, 6.733, 12.004], [2.085, 8.715, 16.068], [0.414, 1.887, 23.216], [0.415, 7.142, 23.214], [5.667, 3.04, 23.637], [0.86, 7.365, 18.734], [5.762, 2.21, 17.127], [9.168, 8.291, 23.639], [9.166, 9.726, 22.11], [0.566, 0.564, 19.525], [7.306, 6.688, 14.967], [2.16, 8.289, 23.64], [7.414, 7.143, 23.219], [7.414, 0.637, 21.629], [3.914, 0.637, 21.627], [2.165, 4.476, 22.117], [5.665, 8.291, 23.646], [9.165, 5.849, 23.587], [5.696, 5.121, 19.131], [5.752, 1.889, 19.271], [1.0, 10.268, 17.698], [5.498, 8.558, 18.462], [2.26, 8.627, 18.133], [7.334, 0.604, 19.434], [3.022, 4.43, 16.875], [7.418, 3.364, 21.822], [3.915, 5.888, 21.632], [0.418, 5.88, 21.634], [2.13, 6.868, 13.436], [0.416, 3.354, 21.825], [3.914, 7.139, 23.218], [5.662, 0.599, 23.584], [2.164, 9.724, 22.109], [0.204, 9.183, 14.34], [0.415, 8.604, 21.816], [2.167, 5.847, 23.588], [5.666, 4.48, 22.113], [3.859, 7.295, 18.287], [3.962, 0.847, 19.469], [9.16, 3.792, 15.662], [5.664, 9.728, 22.115], [9.168, 4.478, 22.116], [7.418, 5.893, 19.445], [7.061, 7.761, 19.438], [0.026, 2.292, 18.684], [1.024, 0.018, 15.588], [5.674, 9.947, 20.029], [2.163, 3.036, 23.645], [1.287, 2.125, 16.252], [3.915, 3.362, 21.828], [8.413, 6.0, 17.462], [2.034, 4.5, 19.791], [4.606, 5.54, 17.26], [3.795, 2.1, 17.704], [9.164, 0.597, 23.583], [3.916, 8.611, 21.829], [0.414, 0.63, 21.631], [6.794, 10.07, 17.698], [9.17, 10.328, 19.866], [7.414, 5.89, 21.635], [5.294, 1.299, 15.35], [0.461, 5.624, 19.468], [9.165, 3.039, 23.642], [5.663, 5.849, 23.587], [7.358, 10.215, 14.602], [7.415, 1.893, 23.212], [2.006, 3.177, 18.124], [7.414, 8.611, 21.828], [2.163, 0.594, 23.581], [3.914, 1.889, 23.213], [9.646, 2.399, 16.876], [2.182, 9.756, 19.968], [9.137, 4.888, 19.983], [2.242, 1.828, 19.695], [2.041, 0.913, 13.805], [1.254, 7.68, 14.789], [1.191, 7.786, 10.92], [0.384, 4.601, 17.667], [3.547, 5.621, 13.823], [5.548, 7.517, 14.435], [4.357, 6.331, 15.367], [4.694, 6.786, 12.831], [1.976, 4.397, 13.882], [8.576, 8.39, 16.363], [9.583, 0.583, 16.01], [3.969, 9.903, 18.075], [8.797, 8.043, 13.853], [4.59, 3.992, 13.586], [3.032, 2.78, 14.791], [8.014, 10.128, 16.29], [9.866, 5.308, 16.299], [1.042, 5.506, 12.647], [7.829, 1.869, 17.72]]}, "structure_after_r2SCAN": {"cell_angstrom": [10.5, 10.5, 29.0], "elements": "O O O O O O Si O O O O Si O Si O O O O O O Si Si O O O Si O O Si Si O O Si O O O Si Si O O O Si O Si O Si O O O O O Si Si Si O O Si Si O Si O Si O Si O O O Si O O O Si O Hf Hf O O Hf O Hf Hf O O Hf O O Hf O O O O O Hf Hf Hf O O O O O O Hf O Hf O O O Hf O Hf O Hf Hf Hf O O Hf O O O O O O Hf O O O O O O O O Hf O O O Hf Hf O O Hf Hf O O O O Ga O O Ga Ga O O O O O O Sm O Sm Ga Ga Ga O", "tags": "01110010100100101010101110010100001011001011010001100111001001001101110112221122112222222111111122212222122211122111112121111222112112212122211111111111111111111111", "positions_angstrom": [[5.513, 0.102, 5.667], [9.606, 0.499, 9.795], [10.448, 6.633, 15.08], [6.184, 7.054, 10.364], [1.048, 9.253, 6.43], [4.401, 6.578, 8.555], [4.393, 3.234, 9.786], [0.268, 1.223, 5.626], [4.796, 1.878, 10.576], [9.171, 1.807, 7.612], [7.974, 6.078, 5.498], [5.725, 4.03, 12.174], [6.774, 4.021, 6.476], [9.333, 6.546, 8.239], [7.889, 0.668, 11.894], [2.059, 8.61, 8.744], [9.394, 8.939, 11.454], [5.366, 3.629, 8.557], [9.434, 6.771, 9.83], [2.837, 3.448, 9.117], [5.042, 7.724, 9.46], [8.251, 4.642, 6.276], [4.667, 4.368, 10.96], [6.893, 7.956, 12.734], [6.791, 5.271, 12.207], [6.03, 10.327, 8.681], [4.247, 4.987, 6.513], [6.388, 0.103, 10.189], [10.263, 1.562, 8.764], [2.37, 8.781, 10.314], [8.074, 7.434, 7.685], [4.642, 2.486, 6.258], [9.298, 1.867, 5.992], [9.106, 3.44, 5.554], [10.489, 0.698, 12.242], [2.879, 0.58, 6.166], [6.218, 1.18, 11.453], [10.167, 7.535, 11.032], [4.71, 0.629, 8.14], [7.489, 8.835, 5.571], [5.882, 4.088, 16.514], [4.408, 0.924, 6.55], [10.047, 6.596, 12.374], [1.598, 0.843, 12.116], [7.22, 0.104, 7.627], [7.719, 7.068, 16.368], [5.75, 8.758, 8.444], [9.016, 5.047, 7.665], [2.831, 7.26, 6.61], [1.982, 2.273, 11.45], [2.176, 10.163, 11.154], [1.318, 0.357, 6.546], [1.547, 7.996, 7.337], [1.623, 3.375, 10.258], [6.225, 7.202, 16.969], [1.352, 4.789, 10.968], [7.268, 7.373, 6.251], [4.265, 6.544, 6.933], [5.449, 0.464, 12.76], [5.257, 3.793, 6.945], [1.049, 0.831, 8.083], [5.852, 0.053, 14.264], [5.643, 7.14, 6.291], [7.098, 10.354, 6.015], [6.609, 2.712, 12.011], [3.925, 8.371, 10.46], [0.276, 7.023, 7.619], [9.256, 0.137, 11.322], [5.112, 9.21, 14.806], [0.258, 2.889, 9.525], [8.124, 0.929, 5.354], [6.204, 6.75, 11.92], [2.223, 8.734, 15.948], [0.519, 1.915, 23.037], [0.519, 7.17, 23.036], [5.772, 3.068, 23.459], [0.96, 7.366, 18.58], [5.901, 2.28, 17.015], [9.273, 8.319, 23.46], [9.27, 9.755, 21.932], [0.653, 0.573, 19.358], [7.361, 6.677, 14.854], [2.264, 8.317, 23.462], [7.519, 7.171, 23.041], [7.519, 0.666, 21.451], [4.018, 0.665, 21.449], [2.269, 4.504, 21.939], [5.77, 8.319, 23.468], [9.27, 5.877, 23.409], [5.79, 5.108, 19.054], [5.857, 1.917, 19.13], [1.08, 10.256, 17.562], [5.593, 8.59, 18.304], [2.362, 8.632, 17.994], [7.444, 0.637, 19.272], [3.113, 4.46, 16.786], [7.523, 3.392, 21.644], [4.019, 5.917, 21.454], [0.522, 5.908, 21.456], [2.233, 6.88, 13.318], [0.521, 3.382, 21.647], [4.019, 7.168, 23.04], [5.766, 0.628, 23.406], [2.268, 9.752, 21.93], [0.354, 9.202, 14.226], [0.519, 8.632, 21.637], [2.272, 5.875, 23.41], [5.771, 4.508, 21.935], [3.959, 7.316, 18.187], [4.066, 0.87, 19.291], [9.252, 3.809, 15.487], [5.769, 9.756, 21.936], [9.273, 4.506, 21.938], [7.507, 5.911, 19.291], [7.137, 7.778, 19.294], [0.1, 2.292, 18.544], [1.124, 0.022, 15.471], [5.776, 9.98, 19.859], [2.267, 3.064, 23.467], [1.368, 2.134, 16.153], [4.02, 3.39, 21.65], [8.508, 5.992, 17.316], [2.122, 4.518, 19.64], [4.68, 5.571, 17.158], [3.91, 2.119, 17.538], [9.268, 0.625, 23.404], [4.02, 8.639, 21.651], [0.519, 0.658, 21.452], [6.894, 10.106, 17.553], [9.265, 10.328, 19.71], [7.518, 5.918, 21.456], [5.427, 1.328, 15.268], [0.549, 5.628, 19.294], [9.27, 3.067, 23.464], [5.767, 5.877, 23.408], [7.453, 10.235, 14.498], [7.52, 1.922, 23.033], [2.099, 3.181, 17.986], [7.518, 8.639, 21.65], [2.268, 0.623, 23.403], [4.018, 1.918, 23.035], [9.77, 2.433, 16.708], [2.284, 9.771, 19.807], [9.231, 4.904, 19.822], [2.338, 1.83, 19.529], [2.122, 0.885, 13.722], [1.391, 7.698, 14.674], [1.247, 7.767, 10.909], [0.462, 4.573, 17.513], [3.641, 5.623, 13.723], [5.617, 7.535, 14.333], [4.416, 6.361, 15.281], [4.776, 6.775, 12.748], [2.106, 4.415, 13.784], [8.639, 8.393, 16.265], [9.68, 0.598, 15.872], [4.062, 9.923, 17.912], [8.872, 8.114, 13.755], [4.761, 4.031, 13.522], [3.233, 2.73, 14.684], [8.127, 10.144, 16.173], [9.956, 5.316, 16.145], [1.12, 5.52, 12.587], [7.944, 1.911, 17.586]]}, "notes_on_the_results": {"known_limit": "Where our DFT code holds a lanthanide's 4f shell in the core, it uses pslibrary's PAW files with an added f projector. That projector was set by agreement with VASP, so a repeat in VASP isn't wholly independent. "}, "run_times": ["melt and quench of 2 cells with the learned potential PET-MAD, 64 runs (164 atoms): 2,119 to 5,181 s each on 4 vCPUs (AMD EPYC, Intel Xeon).", "r²SCAN relaxation in our DFT code, 128 runs (164 atoms): 123 to 855 s each on 16 vCPUs (AMD EPYC, Intel Xeon).", "HSE06 single point in our DFT code, 4 runs (164 atoms): 440 to 937 s each on 16 vCPUs (AMD EPYC, Intel Xeon)."]}